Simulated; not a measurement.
{"step": "Ta(N(CH3)2)4* → Ta(N(CH3)2)3* + N(CH3)2*", "face": "Al₃Ta(110)", "about": "Part of a network of reactions for the thermal atomic layer deposition of Al3Ta on itself. The slab was cut from the crystal at rev-vdW-DF2's lattice (a = 3.846, c = 8.550 Å), and is 8.1 Å thick, with its lowest 57% of atoms held and Al outermost. In rev-vdW-DF2 it had the lowest surface energy of 23 endings of 9 low-index faces that aren't polar, each in its smallest cell, at chemical potentials midway between those of the film's equilibria with its two neighbouring solids. In rev-vdW-DF2's tests of this slab with Cl, CO and an adatom, a finer k-mesh than the energies' moved an energy of adsorption by up to 0.01 eV (0.7%), a wider cell (where the site was the same) by 0.01 eV (0.6%), and more held layers by 0.04 eV (2.3%), where the percentages are of those energies' mean size.", "method": "Plane-wave PAW DFT in our DFT code. rev-vdW-DF2 made the structures and vibrations, from starts that learned potentials proposed, and r²SCAN+rVV10, optB88-vdW and RPBE are single points on those structures. optB88-vdW is close kin to rev-vdW-DF2, so their agreement shows little, and RPBE has no dispersion, so it binds large fragments too weakly. A star marks what is adsorbed. Each fragment is alone in its cell on a clean face, where a film that grows is crowded and rough. Energies are electronic, with no zero-point energy unless they say so. The slab is Al88Ta24, with its lowest 64 atoms held, in a cell of 1.86 nm² by 27.5 Å, with a dipole correction. Its k-mesh is 2×2 shifted for structures and 3×3 shifted for energies, which are extrapolated from a Gaussian smearing of 0.2 eV. Each energy had a search for lower electronic states. rev-vdW-DF2's also tested for a magnet, and the other methods have spin only where it found one. Wavenumbers are with the slab held still, so by the reduced mass the stretch of a bond to one of its atoms is too low, by up to about half where that atom is much the lighter. Reactants and products are each at their lowest found, and apart, from runs that aren't among those timed here. Atoms count as bonded within 1.22 times the sum of their covalent radii plus 0.1 Å, and hollows of different stacking aren't told apart.", "search": "The learned potential PET-MAD began 18 scans and 40 guesses with the bonds half made, and refined the lowest, which it also tried at 24 other places. Another learned potential climbed from 32 copies of the lowest tops. DFT tried 2 of the lowest paths, and a lower one may exist. Moves between sites and conformers are taken to be faster than the step. One calculator jumped between all these structures, which is the likely cause of any warning on its trajectory's energy.", "known_errors": ["Against 15 barriers of small molecules on Ru, Rh, Ir and NiAl, derived from measurements (three are those of functionals that match molecular beams, one of them RPBE), the mean absolute error was 0.41 eV (46% of the mean size) in rev-vdW-DF2, 0.50 (55%) in r²SCAN+rVV10, 0.35 (39%) in optB88-vdW and 0.16 (18%) in RPBE. On average rev-vdW-DF2 put the 7 from the gas 0.56 eV (77%) too low, the 5 splittings on the surface 0.29 eV (31%) too low and the 3 recombinations 0.28 eV (22%) too high. In rev-vdW-DF2, 29 differences between them of over 0.2 eV (0.87 on average) were 58% off, and 86% had the right sign. So rev-vdW-DF2 missed our pass mark (0.2 eV and 25%, with differences under 50% off and 85% right in sign). RPBE met it. Trends between faces are barely tested. No measured case had a halogen, a precursor or a large ligand, or was on Mo or a silicide.", "In all 26 whole reactions that were checked against tabulated enthalpies (of metal halides, carbonyls and RuO₄), all four methods put the way from the gaseous precursor to the film too far uphill, by a mean 1.6 to 1.9 eV a molecule (47% to 57% of the mean size). Their spread doesn't show this error, and how it's shared among the steps is unknown.", "A random 162 steps were searched again on PET-MAD alone, about three times as hard and from another seed. In rev-vdW-DF2 its top was over 0.1 eV lower (about 14% of a typical barrier) in 24, and that much higher in 11. Only 10 of the lower ones were converged saddles that lead to the products, and those were at most 0.5 eV lower.", "As a test of the program alone, VASP made r²SCAN+rVV10 single points on the same structures for 1099 steps of smaller fragments without spin. Its barriers differed from our DFT code's by a mean 0.004 eV (0.6% of their mean size), and by at most 0.03."], "outcome": "The top is a saddle that was converged on DFT's forces, with a negative curvature along its mode. DFT relaxations from its two sides gave the structures before and after it. Those could stop at 0.05 eV/Å, so either may be a shelf and no true minimum.", "top_above_the_reactants_eV": {"rev-vdW-DF2": 0.56, "r²SCAN+rVV10": 0.66, "optB88-vdW": 0.56, "RPBE": 0.51, "range": "0.15 eV, 26% of their mean size (0.10 eV without RPBE)"}, "reaction_energy_eV": {"rev-vdW-DF2": -1.02, "r²SCAN+rVV10": -1.01, "optB88-vdW": -1.0, "RPBE": -1.36, "range": "0.36 eV, 33% of their mean size (0.02 eV without RPBE)", "signs": "agree"}, "rates": {"about": "By transition-state theory, at kT/h over the highest in free energy of the top and the two sides, with no tunnelling, diffusion or count of equivalent paths. Where two fragments meet, a constant is per site, and is to be multiplied by both coverages. The adsorbate's atoms vibrate harmonically on a rigid slab, with imaginary modes and those under 50 cm⁻¹ raised to that, which understates the entropy of what is loosely bound.", "°C": [200, 300, 400], "forward": {"rev-vdW-DF2_zero_point_change_to_the_top_eV": -0.05, "rev-vdW-DF2_prefactor_over_the_top_at_300_°C_per_s": "1.0e+13", "log10_rate_constant_per_s": {"rev-vdW-DF2": [7.6, 8.6, 9.3], "r²SCAN+rVV10": [6.5, 7.7, 8.5], "optB88-vdW": [7.6, 8.6, 9.3], "RPBE": [8.1, 9.0, 9.6], "range": [1.6, 1.3, 1.1], "range_without_RPBE": [1.1, 0.9, 0.8]}}, "backward": {"rev-vdW-DF2_zero_point_change_to_the_top_eV": 0.01, "rev-vdW-DF2_prefactor_over_the_top_at_300_°C_per_s": "1.1e+12", "log10_rate_constant_per_s": {"rev-vdW-DF2": [-4.9, -2.0, 0.1], "r²SCAN+rVV10": [-5.9, -2.8, -0.6], "optB88-vdW": [-4.7, -1.8, 0.2], "RPBE": [-8.0, -4.5, -2.1], "range": [3.3, 2.7, 2.3], "range_without_RPBE": [1.2, 1.0, 0.8]}}}, "in_rev-vdW-DF2": {"apart": {"Ta(N(CH3)2)4*": "Ta to 4 Al and 1 Ta; N to 1 Al (×2)", "Ta(N(CH3)2)3*": "Ta to 4 Al and 1 Ta; N to 1 Al (×2)", "N(CH3)2*": "N to 2 Al"}, "along_the_path": {"before": {"eV_against_the_top_on_the_structures_mesh": -0.53, "parting_Ta1–N15_Å": 2.35, "bonded": "Ta to 4 Al and 1 Ta; N to 1 Al (×2)"}, "top": {"eV_against_the_top_on_the_structures_mesh": 0.0, "parting_Ta1–N15_Å": 3.26, "bonded": "Ta to 4 Al and 1 Ta; N to 1 Al (×3)"}, "after": {"eV_against_the_top_on_the_structures_mesh": -0.06, "parting_Ta1–N15_Å": 3.88, "bonded": "Ta to 4 Al and 1 Ta; N to 1 Al (×3)"}}, "at_the_top": {"bonds_to_the_slab_Å": {"Ta1–Ta(s)": [2.78], "Ta1–Al(s)": [2.88, 2.96, 3.02, 3.17], "N6–Al(s)": [2.01], "N15–Al(s)": [1.9], "N33–Al(s)": [2.25]}, "own_bonds_Å": {"Ta1–N6": 2.24, "C2–N6": 1.48, "N6–C7": 1.49, "C11–N15": 1.45, "N15–C16": 1.45, "Ta1–N24": 1.99, "C20–N24": 1.45, "N24–C25": 1.46, "Ta1–N33": 2.17, "C29–N33": 1.47, "N33–C34": 1.48}, "bader_charge_e": -1.43, "bader_charges_e": {"Ta1": 1.34, "C2": 0.3, "N6": -1.33, "C7": 0.29, "C11": 0.32, "N15": -1.33, "C16": 0.33, "C20": 0.33, "N24": -1.13, "C25": 0.31, "C29": 0.28, "N33": -1.28, "C34": 0.27}, "work_function_eV": {"clean": 4.01, "with_it": 3.17}, "d_band_centre_of_the_bonded_atoms_when_clean_eV": 0.47, "largest_move_of_a_slab_atom_Å": 0.28, "wavenumbers_cm-1": "17i 52 62 68 85 101 111 120 134 147 154 170 172 199 202 223 227 230 241 247 248 264 273 276 285 299 305 323 332 339 344 375 387 424 446 486 510 518 529 881 887 908 918 997 1010 1030 1034 1052 1063 1066 1068 1081 1085 1100 1103 1117 1121 1127 1130 1180 1198 1207 1224 1368 1372 1375 1378 1393 1398 1400 1402 1408 1410 1412 1416 1423 1426 1428 1434 1436 1439 1442 1445 1451 1457 1462 1471 2785 2825 2843 2854 2858 2864 2876 2884 2890 2893 2902 2919 2928 2936 2939 2948 2955 2958 2967 2987 2988 3000 3041 3043", "structure_Å": "Ta1 0.00 0.00 1.64; C2 -0.68 2.96 2.91; H3 -0.80 2.58 3.94; H4 -1.65 2.98 2.42; H5 -0.32 4.01 2.98; N6 0.30 2.16 2.15; C7 1.62 2.48 2.74; H8 2.43 1.91 2.26; H9 1.62 2.27 3.82; H10 1.84 3.56 2.60; C11 -1.71 -3.85 2.52; H12 -2.59 -3.41 2.02; H13 -1.70 -4.94 2.27; H14 -1.86 -3.78 3.61; N15 -0.48 -3.20 2.10; C16 0.62 -3.77 2.85; H17 0.64 -4.88 2.77; H18 0.56 -3.53 3.93; H19 1.59 -3.40 2.48; C20 2.75 -1.23 2.86; H21 2.96 -1.72 1.90; H22 3.51 -0.44 3.03; H23 2.88 -1.98 3.66; N24 1.41 -0.67 2.88; C25 0.99 -0.41 4.26; H26 0.05 0.17 4.29; H27 0.82 -1.35 4.81; H28 1.75 0.18 4.80; C29 -3.07 1.01 2.48; H30 -3.04 1.77 1.69; H31 -4.10 0.58 2.50; H32 -2.92 1.49 3.46; N33 -2.09 -0.06 2.26; C34 -2.23 -0.96 3.43; H35 -2.19 -0.37 4.36; H36 -3.21 -1.47 3.40; H37 -1.43 -1.71 3.43; Ta(s) 0.01 -0.20 -1.13; Al(s) 0.29 2.45 0.16; Al(s) -0.29 -2.83 0.24; Al(s) 2.43 0.67 -0.03; Al(s) -2.42 -0.94 0.22"}}, "notes": ["Whatever has over nine atoms other than H is in a wider cell than the rest. Each energy is taken against its own cell's clean slab."], "run_times": ["a search for a fragment's poses with the learned potential PET-MAD (149 atoms): 1,430 s on 16 vCPUs (AMD EPYC).", "a search for a step's saddles with the learned potential PET-MAD (149 atoms): 2,181 s on 16 vCPUs (Intel Xeon).", "rev-vdW-DF2 search for a saddle and its ends in our DFT code, with the learned potential PET-MAD choosing the steps (149 atoms): 4,213 s on 16 vCPUs (Intel Xeon).", "rev-vdW-DF2 relaxation of a slab in our DFT code (112 atoms): 74 s on 16 vCPUs (AMD EPYC).", "rev-vdW-DF2 single point on a slab in our DFT code, with a search for lower electronic states, 2 runs (112 atoms): 42 to 577 s each on 16 vCPUs (AMD EPYC).", "r²SCAN+rVV10 single point on a slab in our DFT code, with a search for lower electronic states, 2 runs (112 to 149 atoms): 257 to 278 s each on 16 vCPUs (AMD EPYC).", "optB88-vdW single point on a slab in our DFT code, with a search for lower electronic states, 2 runs (112 to 149 atoms): 103 to 157 s each on 16 vCPUs (AMD EPYC, Intel Xeon).", "RPBE single point on a slab in our DFT code, with a search for lower electronic states, 2 runs (112 to 149 atoms): 89 to 94 s each on 16 vCPUs (AMD EPYC, Intel Xeon).", "searches for saddles and their ends with a learned potential, and not DFT (149 atoms): 12 s on one shared H100.", "a run of our DFT code that needed more memory (149 atoms): 306 s on 16 vCPUs (AMD EPYC).", "rev-vdW-DF2 single point on a slab in our DFT code, with a search for lower electronic states (149 atoms): 305 s on 32 vCPUs (AMD EPYC).", "rev-vdW-DF2 force constants of an adsorbate by finite differences in our DFT code, 7 runs (149 atoms): 974 to 4,100 s each on 16 vCPUs (AMD EPYC, Intel Xeon)."]}